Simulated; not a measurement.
{"formula": "ScMg2Pd2Zn2", "space_group": "C2/m", "property": "relaxed structure and formation energy", "method": {"name": "r²SCAN", "program": "dft", "known_error": "On alloys and other crystals with few anions or none in our tests, it missed measured formation enthalpies by 0.05 eV per atom and volumes by 1.5% on average. Its competing phases and elements may have used any of our builds. Put on one zero, their energies agreed within 0.13 meV per atom in nine of ten, but about one magnetic run in fifty ended in another state."}, "notes": ["A learned potential took the relaxation's first steps, and DFT finished it. No distortion of lower symmetry was looked for, except any that an order of spins or orbitals brings, so the crystal may be unstable against one.", "The hull is built from a list of measured and predicted phases of these elements, in the same method. Most of those were relaxed by a learned potential and then loosely by DFT, which in a few left the potential's cell as it was.", "In our tests the cohesive energies of 22 transition metals missed by 0.4 eV per atom on average, and a compound carries its elements' errors in proportion.", "The states at the Fermi level are averaged over about 0.1 eV.", "Our list of phases has no other structure of this formula, so none was compared."], "values": {"formation_energy_eV_per_atom": -0.516, "energy_above_hull_meV_per_atom": 70, "cohesive_energy_eV_per_atom": 3.17, "band_gap_eV": 0.0, "states_at_fermi_level_per_eV_per_atom": 0.39, "unenhanced_sommerfeld_coefficient_mJ_per_K2_per_mol_of_atoms": 0.93, "density_g_per_cm3": 6.23, "volume_Å3_per_atom": 16.64, "magnetic_order": "none", "dimensions_of_bonding": 3, "is_polar": false, "nearest_neighbours_Å": {"Pd–Zn": 2.61, "Mg–Pd": 2.74, "Sc–Pd": 2.77}, "neighbours": {"Sc": "6 Pd at 2.77 Å, 2 Zn at 3.05 Å and 6 Mg (2 at 3.17 and 4 at 3.18 Å)", "Mg": "4 Pd (2 at 2.74, 1 at 2.75 and 1 at 2.77 Å), 6 Zn at 2.88 to 3.14 Å, 1 Mg at 2.98 Å and 3 Sc (1 at 3.17 and 2 at 3.18 Å)", "Pd": "1 Zn at 2.61 Å, 4 Mg (2 at 2.74, 1 at 2.75 and 1 at 2.77 Å) and 3 Sc at 2.77 Å", "Zn": "1 Pd at 2.61 Å, 3 Zn at 2.65 Å, 6 Mg at 2.88 to 3.14 Å and 1 Sc at 3.05 Å"}, "shortest_distances_of_other_pairs_Å": {"Pd–Pd": 3.23}, "lowest_mixture_of_other_formulas": [{"formula": "Mg2PdZn", "space_group": "Cmcm", "share_of_atoms": 0.571, "formation_energy_eV_per_atom": -0.471, "structure_is_by_analogy": true}, {"formula": "ScPdZn", "space_group": "Cmcm", "share_of_atoms": 0.429, "formation_energy_eV_per_atom": -0.739, "structure_is_from": "the Materials Project"}], "energy_above_that_mixture_meV_per_atom": 70}, "structure": {"cell": {"a": 7.802, "b": 4.511, "c": 7.121, "beta": 111.67}, "sites": [["Sc", "2a", 0, 0, 0], ["Mg", "4i", 0.4255, 0, 0.2745], ["Pd", "4i", 0.2843, 0, 0.8559], ["Zn", "4i", 0.1537, 0, 0.4614]], "relaxed_in": "r²SCAN", "before_relaxation": {"source": "a calculated one from the Alexandria database", "space_group": "C2/m", "cell": {"a": 7.953, "b": 4.519, "c": 7.085, "beta": 110.33}, "sites": [["Sc", "2a", 0, 0, 0], ["Mg", "4i", 0.4198, 0, 0.2684], ["Pd", "4i", 0.2847, 0, 0.8472], ["Zn", "4i", 0.1494, 0, 0.4505]]}}, "notes_on_the_results": {"notes": ["The crystal's structure is within 0.1 Å of space group R-3m.", "The formation energy is relative to hcp Sc (ferromagnetic in r²SCAN, unlike the real metal; the moments lower that metal by about 40 meV per Sc atom), hcp Mg, fcc Pd (ferromagnetic in r²SCAN, unlike the real metal; the moments lower that metal by about 10 meV per Pd atom) and hcp Zn.", "No lower state came from starting with parallel or opposed spins."]}, "run_times": {"relaxation_and_ground_state": ["The learned potential PET-MAD, first guess at the structure, which DFT may not use (7 atoms): 12 s on 4 vCPUs (AMD EPYC).", "r²SCAN single point, 8 runs (7 atoms): from 7 s (75 k-points, spin-polarised) to 18 s (300 k-points, spin-polarised, light settings) on 4 vCPUs (AMD EPYC), summing to 1.7 min.", "r²SCAN single point, 5 runs (14 atoms, spin-polarised, light settings): from 12 s (192 k-points) to 17 s (150 k-points) on 16 vCPUs (AMD EPYC), summing to 69 s.", "r²SCAN relaxation, 2 runs (7 atoms, 7 steps): 13 s (405 k-points) and 19 s (726 k-points) on 16 vCPUs (AMD EPYC).", "r²SCAN single point with band energies (7 atoms, 405 k-points, bands at 516 k-points): 11 s on 16 vCPUs (AMD EPYC).", "Together these used 37 vCPU-minutes."]}}